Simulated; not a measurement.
{"formula": "Cd2SnSiAs4", "space_group": "I-42m", "property": "Seebeck coefficient against doping and temperature", "of": {"carriers": "electrons"}, "method": {"name": "Boltzmann equation at a constant relaxation time, on HSE06's bands with spin–orbit coupling", "program": "The DFT code and BoltzTraP2 26.3.1", "known_error": "In our tests on five undoped semimetals at 300 K, it had the wrong sign in two, and missed the measured coefficients by 8 to 79 μV/K, while it gave another, Fe₂VAl, a false gap of about 1 eV. In later tests with the DFT code on ScAs and WSi₂, whose bands overlap by over 1 eV, it had the right signs, and missed their small coefficients by up to 7 μV/K. In our tests on 16 doped crystals with gaps under 1 eV in r²SCAN, it missed 66 measured coefficients by 20 μV/K in the median, and nine in ten by under 70. Our tests had bands that were fitted to HSE06's levels at fewer k-points."}, "notes": ["The undoped values hang on the gap, and the coefficient above all on the assumption that electrons and holes have the same relaxation time.", "Each mass is that of one parabolic band with as many electrons and the same conductivity or Seebeck coefficient. Those are of the electrons alone, and count the undoped crystal's own among them.", "The values without an axis are for grains of all orientations side by side.", "While one sign of carrier conducts, the coefficient depends on how the relaxation time changes with energy, and not on its length. The second set of values has scattering in proportion to the density of states, which in doped crystals missed measurements by more, nearly always falling short, and sometimes had the wrong sign.", "Doping only moves the Fermi level in the static crystal's bands, which is crude at 10²¹ per cm³. Phonon drag and polarons are left out, and whether the crystal can be so doped or so heated isn't calculated."], "caution": "Some of these results are doubtful; see the notes after them.", "structure": {"cell": {"a": 5.803, "c": 12.229}, "sites": [["Cd", "4d", 0, 0.5, 0.25], ["Sn", "2a", 0, 0, 0], ["Si", "2b", 0, 0, 0.5], ["As", "8i", 0.2289, 0.2289, 0.3814]], "relaxed_in": "r²SCAN+rVV10", "starting_structure": "a calculated one from the Alexandria database"}, "values": {"net_doping_per_cm3": [1e+18, 1e+19, 1e+20, 1e+21], "seebeck_coefficient_microvolt_per_K": {"300 K": [-105, -85, -47, null], "600 K": [-137, -159, -92, null], "900 K": [-108, -167, -132, null]}, "seebeck_coefficient_with_scattering_by_density_of_states_microvolt_per_K": {"300 K": [-30, 50, -12, null], "600 K": [-56, 15, -5, null], "900 K": [-44, -18, 7, null]}, "seebeck_coefficient_by_axis_microvolt_per_K": {"a": {"300 K": [-101, -85, -48, null], "600 K": [-137, -158, -95, null], "900 K": [-112, -170, -137, null]}, "c": {"300 K": [-120, -87, -42, null], "600 K": [-138, -159, -81, null], "900 K": [-97, -156, -113, null]}}, "conductivity_over_relaxation_time_1e18_per_ohm_m_s": {"300 K": [0.56, 2.7, 15, null], "600 K": [0.79, 2.4, 14, null], "900 K": [2.0, 2.8, 13, null]}, "conductivity_over_relaxation_time_by_axis_1e18_per_ohm_m_s": {"a": {"300 K": [0.67, 3.1, 17, null], "600 K": [0.93, 2.8, 17, null], "900 K": [2.3, 3.2, 16, null]}, "c": {"300 K": [0.32, 1.9, 9.8, null], "600 K": [0.51, 1.6, 9.2, null], "900 K": [1.3, 1.8, 8.3, null]}}, "undoped_seebeck_coefficient_microvolt_per_K": {"300 K": -130, "600 K": -106, "900 K": -98}, "undoped_seebeck_coefficient_with_scattering_by_density_of_states_microvolt_per_K": {"300 K": -137, "600 K": -71, "900 K": -48}, "undoped_seebeck_coefficient_by_axis_microvolt_per_K": {"a": {"300 K": -129, "600 K": -108, "900 K": -101}, "c": {"300 K": -133, "600 K": -100, "900 K": -86}}, "undoped_conductivity_over_relaxation_time_1e18_per_ohm_m_s": {"300 K": 0.11, "600 K": 0.67, "900 K": 1.9}, "undoped_conductivity_over_relaxation_time_by_axis_1e18_per_ohm_m_s": {"a": {"300 K": 0.14, "600 K": 0.79, "900 K": 2.3}, "c": {"300 K": 0.059, "600 K": 0.43, "900 K": 1.3}}, "undoped_carriers_of_each_sign_per_cm3": {"300 K": 1.3e+17, "600 K": 1.6e+18, "900 K": 7.5e+18}, "fermi_level_above_the_conduction_band_bottom_eV": {"300 K": [0.09, 0.24, 0.42, null], "600 K": [0.08, 0.19, 0.4, null], "900 K": [0.1, 0.15, 0.37, null]}, "conductivity_mass_in_electron_masses": {"300 K": [0.051, 0.1, 0.19, null], "600 K": [0.083, 0.12, 0.2, null], "900 K": [0.14, 0.15, 0.21, null]}, "seebeck_mass_in_electron_masses": {"300 K": [0.039, 0.14, 0.34, null], "600 K": [0.083, 0.16, 0.35, null], "900 K": [0.19, 0.22, 0.37, null]}, "highest_power_factor_over_relaxation_time_1e10_W_per_m_K2_s": {"300 K": 3.5, "600 K": 12, "900 K": 26}, "doping_at_that_power_factor_per_cm3": {"300 K": 5e+19, "600 K": 2e+20, "900 K": 2e+20}, "seebeck_coefficient_at_that_power_factor_microvolt_per_K": {"300 K": -64, "600 K": -72, "900 K": -101}, "with_a_coefficient_of_at_least_100_microvolt_per_K": {"highest_power_factor_over_relaxation_time_1e10_W_per_m_K2_s": {"300 K": 0.61, "600 K": 12}, "doping_at_that_power_factor_per_cm3": {"300 K": 1e+18, "600 K": 8e+19}, "seebeck_coefficient_at_that_power_factor_microvolt_per_K": {"300 K": -101, "600 K": -100}}, "gap_of_these_bands_eV": 0.06}, "ground_state": {"method": "r²SCAN+rVV10", "program": "dft", "energy_above_hull_meV_per_atom": 48, "magnetic_order": "none"}, "notes_on_the_results": {"notes": ["Those differ slightly, which adds to the error of any difference between the runs, and can by itself fail a check.", "HSE06's levels were calculated at every k-point. A rough fit to them, from r²SCAN's bands, served only to choose the first of those k-points.", "The bands have a gap of 0.06 eV, against next to no gap or overlap in r²SCAN with spin–orbit coupling. A narrow gap or an overlap can change much with the method, and these results with it. HSE06 was made self-consistent on a thin k-mesh, which can widen a narrow gap by about 0.05 eV.", "Within 0.3 eV of their bottom, the conduction bands have minima at Γ (one valley) and at the zone-boundary point k = (0.5, 0.5, 0) (2 valleys, 0.23 eV higher). Here k is in the reciprocal axes of the conventional cell. Valleys with a barrier of under 15 meV between them count as one. Where two bands cross, the interpolation can make the crossing look like a valley.", "The sums count the calculated bands' states within 1.2 eV of the band edges, with BoltzTraP2's limit on the Fermi function's argument (fd._FD_XMAX) set to 60. For the second set, our script finds the mean squared velocity at each energy in bins of 0.005 meV, on up to eight randomly shifted k-meshes.", "BoltzTraP2 interpolated the bands from 159 k-points that symmetry leaves distinct, and misses further points near the edges by about 1 meV. As a check, the sums were repeated with those further points in the interpolation, and on a coarser mesh of the interpolated bands, each time with other random shifts. That changes the given tables of Seebeck coefficients and conductivities by 6% or less, with a coefficient's size taken as at least 86 μV/K and at most 500.", "If the real crystal has a gap, even HSE06 may leave it too narrow or closed, since the structure was relaxed without one, which can move the bonds that set it.", "The undoped crystal's own electrons and holes change the coefficient by 10 μV/K or more up to 10¹⁸ per cm³ at 600 K and up to 10¹⁹ at 900 K, and the second set's often at heavier doping and lower temperature too. Those values hang on the gap, and on giving electrons and holes the same relaxation time.", "A null Seebeck coefficient at one doping is where the Fermi level would lie over 0.5 eV beyond the gap, which wasn't calculated.", "The highest power factor is sought among the dopings of 10¹⁷ to 10²¹ per cm³ that give the coefficient the carriers' own sign, and leave the Fermi level within 0.5 eV of the gap. At 600 and 900 K it is still rising at one of those limits. At 300 and 600 K its coefficient is under 100 μV/K in size, so the carriers' own conduction of heat would leave a poor thermoelectric.", "The remaining notes are on the crystal's structure and ground state.", "Another structure of this formula, one from OQMD in space group I-4, lies 46 meV per atom below the crystal.", "The ground state's bands, in r²SCAN+rVV10, touch or overlap only slightly, and that functional can close a real gap."]}, "run_times": {"this_property": ["r²SCAN single point, 2 runs (8 atoms): 7 s (75 k-points) and 21 s (432 k-points) on 4 vCPUs.", "r²SCAN single point with band energies, 3 runs (8 atoms, 245 k-points): from 11 s (bands at 3 k-points) to 23 s (bands at 105 k-points) on 4 vCPUs, summing to 47 s.", "r²SCAN single point with band energies (8 atoms, 245 k-points, bands at 336 k-points): 32 s on 16 vCPUs (AMD EPYC).", "r²SCAN+SOC single point with band energies, 7 runs (8 atoms, 245 k-points): from 10 s (bands at 5 k-points) to 49 s (bands at 96 k-points) on 16 vCPUs (AMD EPYC), summing to 3.0 min.", "Gaussian-process model of a hybrid's correction to the bands, 5 runs: 1 to 2 s each on 4 vCPUs (Intel Xeon), summing to 7 s.", "HSE06+SOC single point with band energies, 4 runs (8 atoms, 16 k-points, light settings): from 80 s to 2.4 min (both of those: bands at 15 k-points) on 16 vCPUs (AMD EPYC), summing to 7.2 min.", "HSE06+SOC single point with band energies, 3 runs (8 atoms, 16 k-points, light settings): from 7.8 min (bands at 10 k-points) to 60 min (bands at 103 k-points) on 16 vCPUs (Intel Xeon), summing to 2.0 h.", "BoltzTraP2, band interpolation and Boltzmann transport, 3 runs (8 atoms, 10 bands): from 30 s to 68 s (both of those: 159 irreducible k-points) on 4 vCPUs (AMD EPYC), summing to 2.2 min.", "BoltzTraP2, band interpolation and search for valleys (8 atoms, 10 bands, 159 irreducible k-points): 14 s on 4 vCPUs (AMD EPYC).", "Together these used 35 vCPU-hours."]}}